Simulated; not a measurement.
{"formula": "Hf3SnO8", "space_group": "P2", "property": "Raman spectrum", "method": {"name": "harmonic modes at Γ, from force constants, Born charges and Raman tensors by perturbation theory in r²SCAN, with Placzek's formula for a powder's areas at 532 nm and 300 K, off resonance", "program": "The DFT code, with our own scripts for the modes, their symmetries and their areas", "known_error": "In our tests on 40 insulators, half of 110 measured Raman lines were met within 1.4%, and nine in ten within 7%; the line of largest area was the one that is measured strongest in 8 of 10 crystals (whose spectra we took from memory), and no efficiency was set against a measured one."}, "notes": ["Strongest means of largest area. Widths aren't calculated, and a narrow line may stand taller.", "Only a few kinds of bond are examined in naming a mode's motion, so it may also stretch others.", "Polar modes are given at their transverse frequencies, with only the Raman area that is scattered within about 15 cm⁻¹ of those. Their longitudinal and oblique waves scatter at other frequencies, and are left out of the lines, the total and the shares.", "The values leave out spin–orbit coupling.", "The remaining notes are on the crystal's structure and ground state.", "The gap in r²SCAN is typically 20 to 30% too narrow, by our tests."], "caution": "Some of these results are doubtful; see the notes after them.", "structure": {"cell": {"a": 4.882, "b": 5.728, "c": 5.217, "beta": 90.51}, "sites": [["Hf", "1a", 0, 0, 0], ["Hf", "1b", 0, 0.6424, 0.5], ["Hf", "1c", 0.5, 0.4998, 0], ["Sn", "1d", 0.5, 0.1474, 0.5], ["O", "2e", 0.2208, 0.7115, 0.83], ["O", "2e", 0.231, 0.9239, 0.329], ["O", "2e", 0.2729, 0.4225, 0.3251], ["O", "2e", 0.2752, 0.2105, 0.8249]], "relaxed_in": "r²SCAN", "starting_structure": "a calculated one from the Materials Project"}, "values": {"lines_allowed_by_symmetry": 33, "strongest_line_cm-1": 426, "strongest_line_percent_of_area": 12, "strongest_line_efficiency_1e-9_per_cm_per_sr": 50, "total_efficiency_1e-9_per_cm_per_sr": 420, "lines": [{"frequency_cm-1": 109, "symmetry": "A", "area_percent_of_strongest": 28, "kinetic_energy_and_motion": "Hf 82%"}, {"frequency_cm-1": 112, "symmetry": "B", "area_percent_of_strongest": 2, "kinetic_energy_and_motion": "Hf 85%"}, {"frequency_cm-1": 139, "symmetry": "B", "area_percent_of_strongest": "<1", "kinetic_energy_and_motion": "Hf 83%"}, {"frequency_cm-1": 150, "symmetry": "B", "area_percent_of_strongest": 14, "kinetic_energy_and_motion": "Hf 87%"}, {"frequency_cm-1": 156, "symmetry": "B", "area_percent_of_strongest": 1, "kinetic_energy_and_motion": "O 61%, Hf 30%"}, {"frequency_cm-1": 174, "symmetry": "A", "area_percent_of_strongest": 6, "kinetic_energy_and_motion": "Hf 78%, Sn 16%"}, {"frequency_cm-1": 178, "symmetry": "B", "area_percent_of_strongest": 6, "kinetic_energy_and_motion": "Hf 48%, O 30%, Sn 23%"}, {"frequency_cm-1": 192, "symmetry": "B", "area_percent_of_strongest": 10, "kinetic_energy_and_motion": "O 55%, Sn 31%"}, {"frequency_cm-1": 207, "symmetry": "B", "area_percent_of_strongest": 4, "kinetic_energy_and_motion": "O 87%"}, {"frequency_cm-1": 226, "symmetry": "A", "area_percent_of_strongest": 48, "kinetic_energy_and_motion": "Hf 54%, Sn 33%"}, {"frequency_cm-1": 271, "symmetry": "B", "area_percent_of_strongest": 10, "kinetic_energy_and_motion": "Hf 42%, O 37%, Sn 21%"}, {"frequency_cm-1": 275, "symmetry": "A", "area_percent_of_strongest": 81, "kinetic_energy_and_motion": "O 94%"}, {"frequency_cm-1": 277, "symmetry": "A", "area_percent_of_strongest": 12, "kinetic_energy_and_motion": "O 82%"}, {"frequency_cm-1": 301, "symmetry": "B", "area_percent_of_strongest": 10, "kinetic_energy_and_motion": "Hf 42%, Sn 32%, O 26%"}, {"frequency_cm-1": 315, "symmetry": "B", "area_percent_of_strongest": 13, "kinetic_energy_and_motion": "O 98%"}, {"frequency_cm-1": 330, "symmetry": "A", "area_percent_of_strongest": 2, "kinetic_energy_and_motion": "O 99%"}, {"frequency_cm-1": 362, "symmetry": "B", "area_percent_of_strongest": 1, "kinetic_energy_and_motion": "O 77%; stretches Hf–O"}, {"frequency_cm-1": 383, "symmetry": "A", "area_percent_of_strongest": 26, "kinetic_energy_and_motion": "O 97%"}, {"frequency_cm-1": 424, "symmetry": "B", "area_percent_of_strongest": 22, "kinetic_energy_and_motion": "O 97%; stretches Hf–O"}, {"frequency_cm-1": 426, "symmetry": "A", "area_percent_of_strongest": 100, "kinetic_energy_and_motion": "O 98%; stretches Hf–O"}, {"frequency_cm-1": 441, "symmetry": "A", "area_percent_of_strongest": 24, "kinetic_energy_and_motion": "O 97%; stretches Hf–O and Sn–O"}, {"frequency_cm-1": 453, "symmetry": "B", "area_percent_of_strongest": 46, "kinetic_energy_and_motion": "O 99%; stretches Hf–O"}, {"frequency_cm-1": 483, "symmetry": "B", "area_percent_of_strongest": 20, "kinetic_energy_and_motion": "O 97%; stretches Hf–O"}, {"frequency_cm-1": 501, "symmetry": "A", "area_percent_of_strongest": 32, "kinetic_energy_and_motion": "O 98%; stretches Hf–O"}, {"frequency_cm-1": 504, "symmetry": "B", "area_percent_of_strongest": 11, "kinetic_energy_and_motion": "O 95%; stretches Hf–O and Sn–O"}, {"frequency_cm-1": 534, "symmetry": "B", "area_percent_of_strongest": 23, "kinetic_energy_and_motion": "O 97%; stretches Hf–O"}, {"frequency_cm-1": 550, "symmetry": "A", "area_percent_of_strongest": 27, "kinetic_energy_and_motion": "O 98%; stretches Hf–O"}, {"frequency_cm-1": 600, "symmetry": "A", "area_percent_of_strongest": 58, "kinetic_energy_and_motion": "O 98%; stretches Hf–O"}, {"frequency_cm-1": 636, "symmetry": "B", "area_percent_of_strongest": 47, "kinetic_energy_and_motion": "O 98%; stretches Hf–O"}, {"frequency_cm-1": 644, "symmetry": "A", "area_percent_of_strongest": 50, "kinetic_energy_and_motion": "O 100%; stretches Hf–O"}, {"frequency_cm-1": 646, "symmetry": "B", "area_percent_of_strongest": 66, "kinetic_energy_and_motion": "O 98%; stretches Hf–O"}, {"frequency_cm-1": 684, "symmetry": "A", "area_percent_of_strongest": 10, "kinetic_energy_and_motion": "O 100%; stretches Hf–O"}, {"frequency_cm-1": 774, "symmetry": "A", "area_percent_of_strongest": 18, "kinetic_energy_and_motion": "O 99%; stretches Hf–O"}], "optical_modes_by_where_symmetry_allows_them": {"Raman and infrared": "15A + 18B"}, "mean_electronic_permittivity": 4.32}, "ground_state": {"method": "r²SCAN", "program": "dft", "energy_above_hull_meV_per_atom": 34, "magnetic_order": "none"}, "notes_on_the_results": {"notes": ["The line at 275 cm⁻¹ is 81% as strong as the strongest, so a small error could make them change places.", "A spectrum might not resolve the strongest and the line at 424.5 cm⁻¹. As one line, they would have an efficiency of 61.2 × 10⁻⁹ per cm and steradian, but only vibrations that symmetry makes equal count as one line here.", "In the vibration at 426 cm⁻¹, with the largest move of an atom taken as 0.1 Å, the first-order changes of length include −0.04 to +0.10 Å for Hf–O (2.02 to 2.18 Å long, and changing most at 2.18) and −0.05 to +0.02 Å for Sn–O (2.03 to 2.13 Å long, and changing most at 2.06).", "For the three strongest lines, the sites with at least 15% of the kinetic energy are: O4 (48%) and O1 (31%) in the A line at 426 cm⁻¹; O3 (28%), O2 (25%), O4 (24%) and O1 (17%) in the A line at 275 cm⁻¹; O4 (65%) and O3 (30%) in the B line at 646 cm⁻¹. An element's sites are numbered in the structure's order.", "A separate calculation of its harmonic spectrum, by frozen waves, found no imaginary mode at its own wavevectors."]}, "run_times": {"this_property": ["r²SCAN DFPT Γ-point phonons, permittivity and Born charges with their ground state (12 atoms, 72 k-points, further k-points of its own for the field's response): 28 s on 16 vCPUs (AMD EPYC).", "r²SCAN DFPT Raman tensors and χ⁽²⁾ with their ground state (12 atoms, 36 k-points, 80-point k-mesh for the density and further k-points of its own for the field's response): 8 s on one H100 GPU.", "Together these used 7.5 vCPU-minutes and 8 s of an H100."]}}